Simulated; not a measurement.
{"formula": "NiMn2N2", "space_group": "I4/mmm", "property": "relaxed structure and formation energy", "method": {"name": "r²SCAN", "program": "dft", "known_error": "On magnetic metals in our tests, it missed measured formation enthalpies by 0.08 eV per atom and volumes by 2% on average. Its competing phases and elements may have used any of our builds. Put on one zero, their energies agreed within 0.13 meV per atom in nine of ten, but about one magnetic run in fifty ended in another state."}, "notes": ["A learned potential took the relaxation's first steps, and DFT finished it. No distortion of lower symmetry was looked for, except any that an order of spins or orbitals brings, so the crystal may be unstable against one.", "The hull is built from a list of measured and predicted phases of these elements, in the same method. Most of those were relaxed by a learned potential and then loosely by DFT, which in a few left the potential's cell as it was.", "In our tests the cohesive energies of 22 transition metals missed by 0.4 eV per atom on average, and a compound carries its elements' errors in proportion.", "The states at the Fermi level are averaged over about 0.1 eV.", "The relaxed crystal is itself among the listed phases, one from the Materials Project.", "r²SCAN can give a metal moments that are too large, or that the real one lacks, and can choose the wrong order.", "r²SCAN's large moments on Mn made several metals' volumes over 5% too large in our tests."], "caution": "Some of these results are doubtful; see the notes after them.", "values": {"formation_energy_eV_per_atom": -0.474, "energy_above_hull_meV_per_atom": 0, "cohesive_energy_eV_per_atom": 4.61, "band_gap_eV": 0.0, "states_at_fermi_level_per_eV_per_atom": 0.23, "unenhanced_sommerfeld_coefficient_mJ_per_K2_per_mol_of_atoms": 0.54, "density_g_per_cm3": 6.7, "volume_Å3_per_atom": 9.74, "magnetic_order": "ferrimagnetic", "kind_of_order_is_decided_in_this_method": true, "net_moment_μB_per_formula_unit": 0.13, "dimensions_of_bonding": 3, "is_polar": false, "nearest_neighbours_Å": {"Ni–N": 1.87, "Mn–N": 2.03}, "neighbours": {"Ni": "2 N at 1.87 Å (180° apart) and 8 Mn at 2.71 Å", "Mn": "5 N (4 at 2.03 and 1 at 2.23 Å), 4 Ni at 2.71 Å and 8 Mn (4 at 2.87 and 4 at 3.07 Å)", "N": "1 Ni at 1.87 Å and 5 Mn (4 at 2.03 and 1 at 2.23 Å)"}, "shortest_distances_of_other_pairs_Å": {"Ni–Ni": 2.87}, "lowest_mixture_of_other_formulas": [{"formula": "MnN", "space_group": "Fm-3m", "share_of_atoms": 0.8, "formation_energy_eV_per_atom": -0.587, "structure_is_from": "the Materials Project"}, {"formula": "Ni", "share_of_atoms": 0.2}], "energy_above_that_mixture_meV_per_atom": -4}, "structure": {"cell": {"a": 2.874, "c": 11.785}, "sites": [["Ni", "2a", 0, 0, 0], ["Mn", "4e", 0, 0, 0.3475], ["N", "4e", 0, 0, 0.1587]], "relaxed_in": "r²SCAN", "before_relaxation": {"source": "a calculated one from the Materials Project", "space_group": "Pmmn", "origin_choice": 2, "cell": {"a": 2.851, "b": 11.645, "c": 2.855}, "sites": [["Ni", "2a", 0.25, 0.25, 0.2274], ["Mn", "4e", 0.25, 0.5902, 0.2583], ["N", "4e", 0.25, 0.0896, 0.2424]]}}, "notes_on_the_results": {"notes": ["The crystal's relaxation began in space group Pmmn with 10 atoms in the primitive cell, and ended within 0.03 Å of the higher symmetry of space group I4/mmm.", "Through its 5 N, Mn shares edges with 8 Mn, and corners with 4 Mn (Mn–N–Mn 176°). That count leaves out Ni.", "The formation energy is relative to ferromagnetic fcc Ni, antiferromagnetic δ-Mn (lower in r²SCAN than its usual form) and N₂ molecules.", "Learned potentials relaxed some other structures of this formula and put them higher, and DFT didn't calculate them. The nearest are in space groups Cmc2_1 and P-3m1, and are estimated to lie about 180 and 375 meV per atom higher.", "In its magnetic order, a distortion strains the crystal by up to 0.4%, which is averaged out in the structure that is given.", "Its electrons could fill whole bands, but these overlap the next by at least 0.83 eV."]}, "run_times": {"relaxation_and_ground_state": ["r²SCAN single point, 13 runs (spin-polarised): from 7 s (10 atoms, 484 k-points, light settings) to 2.1 min (20 atoms, 432 k-points) on 4 vCPUs, summing to 6.8 min.", "r²SCAN single point, 5 runs (20 atoms, 256 k-points, spin-polarised, light settings): 12 to 20 s each on 16 vCPUs (AMD EPYC), summing to 79 s.", "r²SCAN single point (20 atoms, 256 k-points, spin-polarised, light settings): 3 s on one H100 GPU.", "r²SCAN relaxation (10 atoms, 392 k-points, spin-polarised, 12 steps): 6 s on one H100 GPU.", "r²SCAN relaxation, 3 runs (20 atoms, spin-polarised): from 51 s (200 k-points, 8 steps) to 73 s (196 k-points, 13 steps) on 16 vCPUs, summing to 2.9 min.", "r²SCAN single point with band energies (10 atoms, 864 k-points, bands at 358 k-points, spin-polarised): 21 s on 16 vCPUs (AMD EPYC).", "Together these used 1.7 vCPU-hours and 9 s of an H100."]}}